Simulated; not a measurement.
{"fragment": "SiH3Cl", "formula": "SiH3Cl", "covered_by": "(Cp)*, 3 in the cell, or 1.9 a nm²", "abbreviations": {"Cp": "cyclopentadienyl, C5H5"}, "face": "CoSi(100)", "about": "Part of a network of reactions for the thermal atomic layer deposition of CoSi on itself. The slab was cut from the crystal at rev-vdW-DF2's lattice (a = 4.419 Å), and is 7.5 Å thick, with its lowest 50% of atoms held and Co and Si outermost. In rev-vdW-DF2 it had the lowest surface energy, by only 1 to 3%, of 29 endings of 6 low-index faces that aren't polar, each in its smallest cell, at chemical potentials midway between those of the film's equilibria with its two neighbouring solids. In rev-vdW-DF2's tests of this slab with Cl, CO and an adatom, a finer k-mesh than the energies' moved an energy of adsorption by up to 0.008 eV (0.5%), a wider cell (where the site was the same) by 0.005 eV (0.3%), and more held layers by 0.01 eV (0.7%), where the percentages are of those energies' mean size. The clean slab has no moment in rev-vdW-DF2, but r²SCAN+rVV10 has a magnetic state that is 20 meV an atom lower, which isn't used.", "method": "Plane-wave PAW DFT in our DFT code. rev-vdW-DF2 made the structures and vibrations, from starts that learned potentials proposed, and r²SCAN+rVV10, optB88-vdW and RPBE are single points on those structures. optB88-vdW is close kin to rev-vdW-DF2, so their agreement shows little. RPBE has no dispersion, so it binds large fragments too weakly, to the slab and to each other. A star marks what is adsorbed. Energies are electronic, with no zero-point energy unless they say so. PET-MAD ran with D3 dispersion. The slab is Co64Si64, with its lowest 64 atoms held, in a cell of 1.56 nm² by 25 Å, with a dipole correction. Its k-mesh is 2×2 shifted for structures and 2×2 shifted for energies, which are extrapolated from a Gaussian smearing of 0.2 eV. Each energy had a search for lower electronic states. rev-vdW-DF2's also tested for a magnet, and the other methods have spin only where it found one. In a bond or a structure the slab's atoms are marked (s) and the layer's (l), and z is from the slab's highest atom under the layer alone. Atoms count as bonded within 1.22 times the sum of their covalent radii plus 0.1 Å, and hollows of different stacking aren't told apart. Wavenumbers are with the slab held still, so by the reduced mass the stretch of a bond to one of its atoms is too low, by up to about half where that atom is much the lighter. The layer is held still too, so the stretch of a heavy atom's bond to one of its light atoms can be several times too low. The layer's copies are spectators, and whatever the equation names is added to them. Every structure has that same count, which stay whole on the slab but are arranged anew, and its energy is taken against the layer alone, as its own search arranged it, which needn't be the lowest way. What is added can squeeze the spectators into the rest of a small cell, which can cost more than on a wide face at this coverage. Only a metal atom that is added, bare or in a complex, may bond to spectators, and not if one of its ligands is their like. Any other bond to one counts as another species, and so as another step. Whether such a layer would form, or last at a process's temperature, isn't tested here.", "the_layer_alone_in_rev-vdW-DF2": {"copies_by_their_bonds": {"C to 1 Co (×2); C to 1 Si": 3}}, "known_errors": ["Against 9 binding energies of H, O and small molecules on Ru, Rh and Ir, derived from measurements, the mean absolute error was 0.33 eV (29% of the mean size) in rev-vdW-DF2, 0.49 (43%) in r²SCAN+rVV10, 0.33 (29%) in optB88-vdW and 0.29 (25%) in RPBE. In rev-vdW-DF2, all of them were too strong. RPBE's error is mostly that of NH₃ and two alkanes, which it binds too weakly or not at all. In rev-vdW-DF2, 7 differences between them of over 0.2 eV (0.61 on average) were 25% off, and 100% had the right sign. So rev-vdW-DF2 missed our pass mark (0.2 eV and 25%, with differences under 50% off and 85% right in sign). Trends between faces are barely tested. No measured case had a halogen, a precursor or a large ligand, or was on Mo or a compound.", "That check is of clean faces. Among spectators only two values were checked, water's binding among O on Ru and CO's barrier to burning among O on Rh (with 0.44 of a layer, against the measured 0.5), and the mean absolute error was 0.18 eV (20% of the mean size) in rev-vdW-DF2, 0.33 (37%) in r²SCAN+rVV10, 0.18 (21%) in optB88-vdW and 0.27 (30%) in RPBE. These are too few for a pass.", "A lower arrangement may exist. A fragment that is no step's reactant has seldom had such a start.", "Of 161 random states and tops on covered faces, a search twice as long from another seed found one lower by over 0.1 eV for 29 (18%), by 1.12 eV at most, and only a higher one for 25. It found one for 1 of the 2 that had none.", "In 14 random cases with no spin in the narrower cells, VASP's r²SCAN+rVV10 gave the saddles' heights over their two ends within 0.008 eV of this program's on average (1.0% of their mean size), and 0.04 eV at worst."], "search": "The learned potential PET-MAD relaxed 56 starts, and then 32 changes to the lowest. The starts brought the free molecule down onto the layer or into a hole in it, or took its poses from the clean face, so a lower form may lie behind a barrier. Some were set aside, as it broke up (6 starts). Another learned potential relaxed the lowest again. DFT relaxed 5 of the proposed structures.", "reaction": "SiH3Cl(g) → SiH3Cl*", "its_energy_eV": {"covered": {"rev-vdW-DF2": -1.69, "r²SCAN+rVV10": -1.9, "optB88-vdW": -1.63, "RPBE": -0.72, "range": "1.18 eV, 79% of their mean size (0.27 eV without RPBE)", "signs": "agree"}}, "entrance": "PET-MAD pressed the molecule through the layer onto the slab and lifted it off in several ways, and DFT relaxed only the highest point of the lowest one or two, with the height of its centre held and springs that keep its bonds from stretching far, which can raise it. A point whose layer then moved by over 0.8 Å is passed over, so the easiest way in may be lower. It lay 4.0 Å from the slab, and at -0.21 eV against the free molecule in rev-vdW-DF2. So no clear barrier over the gas was seen, but the potential may hide one further in.", "in_rev-vdW-DF2": {"bonded": "Si to 1 Co; H to 1 Co; Cl to 1 Co", "bonds_to_the_slab_Å": {"Si1–Co(s)": [2.22], "H4–Co(s)": [1.54], "Cl5–Co(s)": [2.37]}, "own_bonds_Å": {"Si1–H2": 1.5, "Si1–H3": 1.5, "Si1–H4": 1.84, "Si1–Cl5": 2.31}, "bader_charge_e": -0.26, "bader_charges_e": {"Si1": 2.01, "H2": -0.65, "H3": -0.65, "H4": -0.31, "Cl5": -0.66}, "work_function_eV": {"the_layer_alone": 4.33, "with_it": 4.46}, "wavenumbers_cm-1": "88 103 123 184 269 318 460 485 713 731 842 924 1752 2092 2095", "to_the_nearest_spectators_Å": ["Cl5–H(l) 2.65", "Cl5–H(l) 3.35", "Cl5–H(l) 3.40"], "structure_Å": "Si1 0.00 0.00 2.01; H2 -0.70 0.97 2.91; H3 0.89 -0.82 2.89; H4 1.24 1.21 1.39; Cl5 -1.76 -1.50 2.05; Co(s) 0.72 0.70 0.03; Co(s) -2.34 -2.29 -0.11; H(l) -1.69 -4.10 2.59; H(l) -4.19 0.79 2.29; H(l) -4.85 -2.77 2.71"}, "notes": ["So that value says nothing of the layer's effect, and isn't given."], "doubts": ["Some of these results are doubtful; see the notes after them."], "notes_on_the_results": {"doubts": ["On PET-MAD 6 of 56 starts of SiH3Cl* broke up, so it may split where it reaches the slab, as most of those starts put it in a ready hole in the layer. Its state is only the lowest that stayed whole."]}, "run_times": ["a search for a fragment's layers with the learned potential PET-MAD (228 atoms): 5,561 s on 16 vCPUs (AMD EPYC).", "anneals by molecular dynamics, and relaxations with a learned potential, and not DFT (158 atoms): 165 s on one shared H100.", "relaxations with a learned potential, and not DFT, 2 runs (158 to 163 atoms): 2 s each on one shared H100.", "rev-vdW-DF2 relaxation of a slab in our DFT code, 9 runs (158 to 163 atoms): 244 to 710 s each on 16 vCPUs (AMD EPYC, Intel Xeon).", "rev-vdW-DF2 single point on a slab in our DFT code, with a search for lower electronic states, 6 runs (158 to 163 atoms): 54 to 3,069 s each on 16 vCPUs (AMD EPYC).", "a search for a fragment's poses with the learned potential PET-MAD (133 atoms): 544 s on 16 vCPUs (AMD EPYC).", "a search for a fragment's poses among spectators with the learned potential PET-MAD (163 atoms): 1,125 s on 16 vCPUs (AMD EPYC).", "r²SCAN+rVV10 single point on a slab in our DFT code, with a search for lower electronic states, 4 runs (158 to 163 atoms): 250 to 368 s each on 16 vCPUs (AMD EPYC, Intel Xeon).", "optB88-vdW single point on a slab in our DFT code, with a search for lower electronic states, 4 runs (158 to 163 atoms): 57 to 182 s each on 16 vCPUs (AMD EPYC, Intel Xeon).", "RPBE single point on a slab in our DFT code, with a search for lower electronic states, 4 runs (158 to 163 atoms): 49 to 104 s each on 16 vCPUs (AMD EPYC, Intel Xeon).", "rev-vdW-DF2 force constants of an adsorbate by finite differences in our DFT code (163 atoms): 1,037 s on 16 vCPUs (Intel Xeon).", "rev-vdW-DF2 relaxation with a molecule's height held in our DFT code, with the learned potential PET-MAD choosing the steps, 2 runs (163 atoms): 252 to 284 s each on 16 vCPUs (Intel Xeon)."]}